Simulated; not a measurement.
{"formula": "BaAg2GeS4", "space_group": "I-42m", "property": "elastic stiffness", "method": {"name": "r²SCAN, from the stresses under small strains with the atoms relaxed, at 0 K", "program": "dft", "known_error": "In our tests of r²SCAN on semiconductors and insulators without moments, the bulk modulus was typically 6% from the measured one (167 crystals), and the shear modulus 4%, mostly too high (57)."}, "notes": ["The remaining notes are on the crystal's structure and ground state.", "r²SCAN puts Cu's and Ag's filled d levels too high, so such a compound's gap is typically 0.6 to 1.1 eV too narrow, and can close."], "caution": "Some of these results are doubtful; see the notes after them.", "structure": {"cell": {"a": 6.829, "c": 8.135}, "sites": [["Ag", "4d", 0, 0.5, 0.25], ["Ba", "2a", 0, 0, 0], ["Ge", "2b", 0, 0, 0.5], ["S", "8i", 0.1889, 0.1889, 0.3447]], "relaxed_in": "r²SCAN", "starting_structure": "a measured one from the Crystallography Open Database"}, "values": {"bulk_modulus_GPa": null, "shear_modulus_GPa": null, "young_modulus_GPa": null, "poisson_ratio": null, "elastically_stable": null, "elastic_constants_GPa": null, "density_g_per_cm3": 4.85}, "measured": ["Measured: density 4.93 g/cm³ (tetragonal, calculated from X-ray cell).", "Measured: density 4.898 g/cm³ (tetragonal, calculated from X-ray cell)."], "ground_state": {"method": "r²SCAN", "program": "dft", "energy_above_hull_meV_per_atom": 0, "magnetic_order": "none"}, "notes_on_the_results": {"notes": ["A strain of about 1% moves atoms by up to 0.43 Å, too far for the stresses to be taken as linear in it, so there are no reliable elastic constants. The crystal is very soft along that motion, or unstable. Atoms of the site Ag move furthest, one of them roughly along c, under the strain ε₂ = +1%, ε₅ = −1.5% (x along a and y in the plane of a and b).", "A linear fit to the stresses all the same gives, in GPa, C₁₁ = 30.1, C₁₂ = 101, C₁₃ = 37.0, C₃₃ = 52.8, C₄₄ = 18.4, C₆₆ = 28.3 (atoms relaxed under strains of about 1%, x along a and y in the plane of a and b). By those the crystal would be mechanically unstable. These numbers may be far off, and don't count as results."]}, "run_times": {"this_property": ["r²SCAN relaxation in a fixed cell for the elastic constants, 2 runs (8 atoms, 5×5×5 k-mesh): 62 s (13 steps) and 67 s (12 steps) on 16 vCPUs (AMD EPYC).", "r²SCAN relaxation in a fixed cell for the elastic constants, 2 runs (8 atoms, 5×5×5 k-mesh, 5 steps): 47 to 52 s each on 4 vCPUs.", "Together these used 41 vCPU-minutes."]}}